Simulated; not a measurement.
{"formula": "MgAlVO4", "space_group": "Imma", "property": "magnetic ordering temperature, exchange couplings and magnons", "method": {"name": "r²SCAN linear response, with a classical Monte Carlo", "program": "The DFT code and UppASD 6.0.2", "known_error": "On insulators it came within a fifth of the measured ordering temperature for 10 of 16 in our first test, but within a quarter for only 3 of 11 in a second, where it gave 0.5 to 5 times the measured one."}, "notes": ["These values belong to the calculated collinear order, which may well not be the real one, and another order would have others.", "The spins are turned slightly, with all the electrons free to relax, and the energy is mapped on E = −Σ J e·e over pairs of unit vectors, so a positive J favours parallel spins.", "The response is on a k-mesh of 108 points, with 292 empty bands and a smearing of 0.05 eV.", "The response leaves out the U with which the crystal was relaxed.", "The model leaves out anisotropy, which can hold a collinear order against a small gain.", "The Curie–Weiss temperature is much rougher than an ordering temperature, and can have the wrong sign where couplings compete.", "A coupling's neighbours are the number of such pairs that an atom of its first site has, on average.", "With the same couplings, quantum spins S would have mean-field and Curie–Weiss temperatures (S + 1)/S times as large as these classical ones.", "The remaining notes are on the crystal's structure and ground state.", "In our tests on oxides, the gap in r²SCAN with a U missed measured ones by 0.5 eV on average, and was about as often too wide as too narrow.", "r²SCAN+U can choose the wrong magnetic order, or give one to a crystal that really has none."], "caution": "Some of these results are doubtful; see the notes after them.", "structure": {"cell": {"a": 5.832, "b": 5.8, "c": 8.196}, "sites": [["Mg", "4c", 0.25, 0.25, 0.25], ["Al", "4e", 0, 0.25, 0.6307], ["V", "4a", 0, 0, 0], ["O", "8h", 0, 0.0009, 0.2417], ["O", "8i", 0.2488, 0.25, 0.9982]], "relaxed_in": "r²SCAN+U (U = 1 eV on V)", "starting_structure": "a calculated one from the Alexandria database"}, "values": {"neel_temperature_K": null, "mean_field_temperature_K": 435, "curie_weiss_temperature_K": -382, "model_keeps_the_order": false, "magnon_bandwidth_meV": null, "mean_spins_with_what_they_induce_μB": {"V": 1.88}, "chief_couplings": [{"pair": "V–V", "distance_Å": 2.9, "neighbours": 2, "spins": "opposed", "J_meV": -52.3}, {"pair": "V–V", "distance_Å": 5.03, "neighbours": 4, "spins": "half opposed", "J_meV": -0.3}, {"pair": "V–V", "distance_Å": 5.8, "neighbours": 2, "spins": "parallel", "J_meV": 2.8}, {"pair": "V–V", "distance_Å": 5.8, "neighbours": 8, "spins": "half opposed", "J_meV": 0.2}]}, "ground_state": {"method": "r²SCAN+U", "program": "dft", "energy_above_hull_meV_per_atom": 27, "magnetic_order": "antiferromagnetic"}, "notes_on_the_results": {"notes": ["In this calculation it is an insulator.", "All of one atom's couplings add up to: V +112 meV. In such a sum each counts as positive where it favours this order. The model fades them out between 7 and 14 Å, and each sum is of the faded ones, though the chief couplings are given whole. In the model, parallel spins lie 105 meV per spin above this order, with the structure held.", "Cooled in UppASD, the model ends in a spiral or canted state, 0.40 meV per spin below this order. That gain is 0.7% of the cooled state's energy. In that state the V–V pairs at 5.80 Å that are parallel in this order have a mean cosine of +0.75, and the V–V pairs at 5.80 Å that are opposed in this order have a mean cosine of +0.62.", "In a classical Monte Carlo (UppASD) the cooled state orders at 71 K, against 435 K in mean field. Since that state isn't the collinear order that was calculated, only the mean-field figure, which is nearly the same for both, is given as a value. Its couplings of over a twentieth of the strongest join the spins only into chains. The Monte Carlo's figure then rests on what little holds the order together, and on the shape of the sample that was simulated, so it isn't given as a value. Whether and where the real crystal orders would also depend on quantum fluctuations and on the anisotropy, which is left out."]}, "run_times": {"this_property": ["r²SCAN single point (28 atoms, 64 k-points, spin-polarised, light settings): 15 s on 16 vCPUs (AMD EPYC).", "r²SCAN single point with exchange couplings (28 atoms, 108 k-points, spin-polarised): 10 min on 16 vCPUs (AMD EPYC).", "UppASD, classical Heisenberg Monte Carlo temperature scan with the model's ground state (4 spins and 324 couplings per cell, supercells of some thousands of spins): 63 s on 16 vCPUs (AMD EPYC).", "Together these used 3.1 vCPU-hours."]}}